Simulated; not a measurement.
{"material": "amorphous B₂Sr₂O₅ on InAs", "family": "amorphous insulators on silicon, germanium and other cubic channels", "design": {"channel": "InAs", "host": "B", "guest": "Sr", "share": 0.5, "nitrogen": 0}, "what": "one cell of amorphous B₂Sr₂O₅", "formula": "Sr26B26O65", "method": "Quenched from the melt with the learned potential PET-MAD, which also gave the vibrations, and relaxed with its cell in r²SCAN (our DFT code). The gap with vibrations is from one snapshot, so its difference from the gap at rest is noisy. A gap is at Γ. It passes over one filled level for every 20 anions, and up to as many empty ones that are spread over fewer than ten atoms. The optical permittivity is from r²SCAN in VASP.", "check_against_measurements": {"summary": "This method failed its check, against internal photoemission from one group on 12 channels and photoemission from seven groups on silicon. Between channels, a change in the insulator's conduction edge over the channel's valence edge was 0.68 eV off (root mean square), where 0.5 was allowed and predicting no change gives 0.70. A change of insulator was 0.69 eV off for electrons, against 0.64, and 0.87 for holes, against 0.92. Without silica, both were about twice as far off as predicting no change. Against internal photoemission, the conduction edges of insulators other than silica lay 0.5 eV too low on silicon, on average, and 0.5 eV too high on germanium. Barriers for holes were 0.7 eV too high on average, and Al₂O₃'s and HfO₂'s on silicon 0.9 to 2.3 eV too high. Nine of the alloy channels weren't compared, SiGe among them. The channel's gap, which the barrier for electrons subtracts, is unchecked, as are the density, the permittivity and the bonds.", "properties": {}}, "caveats": ["By our own rule, a cell is partly crystallised if its cations' strongest Bragg peak is over half a perfect crystal's. Glassy ones have 0.15 to 0.4 of it, and some lie between.", "The hybrid's gaps of these glasses can miss those of real films by about 2 eV either way. Silica's is 9.9 eV against a measured 8.9 (Afanas'ev and Stesmans, 2000)."], "quench_ps": 14.4, "partly_crystallised": false, "density_g_cm3": 3.369, "optical_permittivity_zz": 2.547, "gap_ev": {"r2scan": 3.993, "hse06": 4.94, "dielectric_dependent_pbe0": 6.934, "dielectric_dependent_pbe0_with_vibrations": 6.607}, "cations": {"B": {"anions_around": 2.885, "median_bond_angstrom": 1.363}, "Sr": {"anions_around": 6.769, "median_bond_angstrom": 2.572}}, "largest_force_left_ev_angstrom": 0.056, "structure_from_learned_potential": {"lattice_angstrom": [[12.14, 0.0, 0.0], [0.0, 12.14, 0.0], [0.0, 0.0, 12.14]], "sites_fractional": [["O", 0.6364, 0.0175, 0.278], ["O", 0.9115, 0.0088, 0.3181], ["O", 0.9814, 0.6417, 0.4863], ["O", 0.0183, 0.6749, 0.0117], ["O", 0.5721, 0.2151, 0.9901], ["O", 0.3351, 0.6863, 0.8383], ["O", 0.6888, 0.6434, 0.0742], ["Sr", 0.7837, 0.1685, 0.2792], ["Sr", 0.7739, 0.8593, 0.2954], ["Sr", 0.8745, 0.9643, 0.6091], ["O", 0.9724, 0.7034, 0.7506], ["O", 0.2423, 0.1621, 0.7126], ["O", 0.8186, 0.3628, 0.2718], ["O", 0.2496, 0.0774, 0.176], ["B", 0.6279, 0.4946, 0.4951], ["O", 0.2726, 0.0912, 0.9707], ["Sr", 0.8061, 0.6676, 0.6275], ["B", 0.2572, 0.0886, 0.0729], ["Sr", 0.4189, 0.7195, 0.3371], ["Sr", 0.7023, 0.3225, 0.6396], ["O", 0.8872, 0.4378, 0.1013], ["Sr", 0.5439, 0.7774, 0.0203], ["Sr", 0.3791, 0.3875, 0.4286], ["B", 0.8976, 0.3319, 0.7895], ["Sr", 0.6278, 0.4334, 0.2526], ["Sr", 0.115, 0.0196, 0.847], ["B", 0.9365, 0.2102, 0.4876], ["O", 0.6105, 0.2398, 0.1841], ["O", 0.0134, 0.8904, 0.723], ["B", 0.3021, 0.2317, 0.7776], ["B", 0.3181, 0.6002, 0.769], ["B", 0.8802, 0.1386, 0.7708], ["Sr", 0.2326, 0.064, 0.5197], ["O", 0.9671, 0.8348, 0.9027], ["Sr", 0.7601, 0.3082, 0.9942], ["Sr", 0.9466, 0.5489, 0.8676], ["B", 0.6741, 0.8812, 0.7753], ["O", 0.631, 0.4539, 0.0569], ["O", 0.6158, 0.7503, 0.3403], ["O", 0.2482, 0.432, 0.5875], ["Sr", 0.8671, 0.6349, 0.1673], ["O", 0.6715, 0.913, 0.1142], ["B", 0.2702, 0.429, 0.1324], ["O", 0.8216, 0.2409, 0.7846], ["O", 0.9807, 0.4736, 0.2691], ["B", 0.3145, 0.8637, 0.1243], ["O", 0.8665, 0.803, 0.4815], ["O", 0.2227, 0.8412, 0.0799], ["O", 0.4121, 0.6566, 0.1285], ["Sr", 0.4671, 0.0579, 0.9007], ["B", 0.3249, 0.8111, 0.8327], ["B", 0.241, 0.8631, 0.4017], ["B", 0.9934, 0.0491, 0.3825], ["O", 0.1001, 0.0526, 0.3545], ["O", 0.829, 0.2381, 0.4958], ["O", 0.7453, 0.5986, 0.3313], ["O", 0.2217, 0.7926, 0.3137], ["Sr", 0.1518, 0.234, 0.2915], ["O", 0.1971, 0.5095, 0.1629], ["O", 0.5468, 0.0662, 0.1085], ["B", 0.6212, 0.9952, 0.1695], ["B", 0.2358, 0.4339, 0.843], ["O", 0.0223, 0.2814, 0.4735], ["O", 0.5861, 0.5919, 0.4476], ["O", 0.321, 0.2019, 0.4015], ["O", 0.8377, 0.1397, 0.082], ["B", 0.6421, 0.5591, 0.0203], ["B", 0.5773, 0.1808, 0.0965], ["Sr", 0.4245, 0.0632, 0.2946], ["O", 0.9622, 0.7455, 0.3172], ["O", 0.6347, 0.9126, 0.8662], ["O", 0.2772, 0.5862, 0.4685], ["O", 0.5746, 0.3971, 0.4776], ["Sr", 0.8184, 0.9699, 0.9781], ["O", 0.1671, 0.8747, 0.4863], ["B", 0.2694, 0.5388, 0.5696], ["O", 0.9867, 0.1447, 0.7374], ["Sr", 0.1012, 0.3053, 0.6603], ["O", 0.9146, 0.8226, 0.0893], ["O", 0.714, 0.8464, 0.6861], ["Sr", 0.4817, 0.3844, 0.9234], ["O", 0.6484, 0.4187, 0.8096], ["O", 0.0079, 0.0529, 0.0286], ["O", 0.3309, 0.4932, 0.811], ["Sr", 0.2267, 0.6442, 0.0149], ["O", 0.3709, 0.469, 0.0843], ["Sr", 0.8904, 0.446, 0.4474], ["O", 0.5953, 0.5791, 0.9122], ["O", 0.9637, 0.0948, 0.4873], ["B", 0.6546, 0.6512, 0.371], ["O", 0.8205, 0.0465, 0.7859], ["B", 0.8978, 0.4189, 0.2133], ["O", 0.1522, 0.4875, 0.8915], ["O", 0.9178, 0.3943, 0.6996], ["O", 0.2333, 0.3214, 0.8263], ["O", 0.7235, 0.4994, 0.5538], ["O", 0.2357, 0.8501, 0.7814], ["O", 0.0068, 0.2064, 0.1557], ["B", 0.6707, 0.5261, 0.8347], ["B", 0.9684, 0.7745, 0.0039], ["Sr", 0.1338, 0.7523, 0.6256], ["B", 0.9537, 0.1328, 0.0884], ["O", 0.2866, 0.6152, 0.6616], ["B", 0.9837, 0.8068, 0.7906], ["O", 0.3393, 0.9222, 0.4067], ["O", 0.4083, 0.2272, 0.8054], ["Sr", 0.0694, 0.9119, 0.208], ["O", 0.9379, 0.3505, 0.8915], ["O", 0.4041, 0.8622, 0.8898], ["Sr", 0.1243, 0.6115, 0.3297], ["Sr", 0.0682, 0.3597, 0.0437], ["B", 0.4111, 0.5504, 0.1615], ["O", 0.4377, 0.5144, 0.2642], ["O", 0.2483, 0.3214, 0.1346], ["B", 0.9376, 0.7314, 0.428], ["O", 0.4093, 0.886, 0.1607], ["O", 0.76, 0.5833, 0.8035]]}, "structure_after_r2scan": {"lattice_angstrom": [[11.886, -0.085, -0.147], [-0.085, 12.38, -0.285], [-0.147, -0.285, 12.066]], "sites_fractional": [["O", 0.6371, 0.0115, 0.2716], ["O", 0.9213, 0.0112, 0.288], ["O", 0.9785, 0.6467, 0.4828], ["O", 0.0123, 0.6723, 0.0088], ["O", 0.5686, 0.223, 0.0082], ["O", 0.3423, 0.6901, 0.8404], ["O", 0.6938, 0.6504, 0.0739], ["Sr", 0.779, 0.1675, 0.2769], ["Sr", 0.7844, 0.8629, 0.2724], ["Sr", 0.8774, 0.9674, 0.604], ["O", 0.9757, 0.693, 0.7522], ["O", 0.2369, 0.1587, 0.7244], ["O", 0.8163, 0.3563, 0.2436], ["O", 0.2368, 0.0687, 0.1822], ["B", 0.6298, 0.5104, 0.499], ["O", 0.2708, 0.0954, 0.9802], ["Sr", 0.8004, 0.6802, 0.624], ["B", 0.2456, 0.083, 0.0796], ["Sr", 0.4465, 0.7433, 0.3123], ["Sr", 0.6946, 0.3352, 0.638], ["O", 0.9017, 0.4404, 0.0898], ["Sr", 0.5472, 0.7714, 0.996], ["Sr", 0.3654, 0.3858, 0.4219], ["B", 0.8918, 0.3215, 0.7885], ["Sr", 0.6189, 0.4261, 0.2579], ["Sr", 0.1125, 0.0159, 0.8411], ["B", 0.9091, 0.2214, 0.4783], ["O", 0.5833, 0.2307, 0.2101], ["O", 0.0026, 0.8778, 0.7216], ["B", 0.3055, 0.2301, 0.7844], ["B", 0.3199, 0.5995, 0.7746], ["B", 0.868, 0.1327, 0.7664], ["Sr", 0.254, 0.0576, 0.5316], ["O", 0.9674, 0.8297, 0.9041], ["Sr", 0.7657, 0.3089, 0.9997], ["Sr", 0.9385, 0.5402, 0.8603], ["B", 0.6734, 0.8921, 0.7618], ["O", 0.6367, 0.4611, 0.0648], ["O", 0.6464, 0.7419, 0.328], ["O", 0.2447, 0.4159, 0.6064], ["Sr", 0.8717, 0.6283, 0.1662], ["O", 0.6679, 0.9129, 0.1004], ["B", 0.2753, 0.4428, 0.1635], ["O", 0.8118, 0.2336, 0.7813], ["O", 0.9827, 0.4679, 0.2695], ["B", 0.32, 0.8618, 0.1162], ["O", 0.8715, 0.8096, 0.475], ["O", 0.2224, 0.8387, 0.0772], ["O", 0.4175, 0.6548, 0.1084], ["Sr", 0.4701, 0.059, 0.9032], ["B", 0.322, 0.811, 0.8336], ["B", 0.2623, 0.8573, 0.4077], ["B", 0.9779, 0.0529, 0.3791], ["O", 0.0896, 0.0509, 0.395], ["O", 0.8059, 0.2655, 0.483], ["O", 0.7518, 0.5767, 0.3331], ["O", 0.2382, 0.7831, 0.3195], ["Sr", 0.1448, 0.2238, 0.3096], ["O", 0.1909, 0.5153, 0.1483], ["O", 0.545, 0.0647, 0.1037], ["B", 0.6183, 0.9921, 0.1609], ["B", 0.2398, 0.4355, 0.8393], ["O", 0.0082, 0.2767, 0.4744], ["O", 0.6028, 0.6127, 0.4582], ["O", 0.3231, 0.1928, 0.4146], ["O", 0.8426, 0.1427, 0.0808], ["B", 0.6441, 0.5621, 0.0262], ["B", 0.5667, 0.1806, 0.1093], ["Sr", 0.4298, 0.0717, 0.296], ["O", 0.9697, 0.7447, 0.3146], ["O", 0.6323, 0.9134, 0.8556], ["O", 0.248, 0.5577, 0.4796], ["O", 0.5647, 0.4207, 0.4745], ["Sr", 0.8231, 0.9693, 0.9757], ["O", 0.1929, 0.8685, 0.4956], ["B", 0.2548, 0.5198, 0.5825], ["O", 0.9735, 0.1334, 0.7235], ["Sr", 0.0935, 0.2959, 0.665], ["O", 0.9203, 0.8247, 0.0929], ["O", 0.7088, 0.8585, 0.6689], ["Sr", 0.4844, 0.3857, 0.9284], ["O", 0.6617, 0.4199, 0.8214], ["O", 0.011, 0.0631, 0.0104], ["O", 0.3373, 0.4982, 0.8198], ["Sr", 0.2218, 0.6428, 0.0067], ["O", 0.3721, 0.4629, 0.0957], ["Sr", 0.8876, 0.4525, 0.4419], ["O", 0.5905, 0.575, 0.9173], ["O", 0.9062, 0.1059, 0.4587], ["B", 0.6717, 0.6466, 0.3702], ["O", 0.809, 0.0424, 0.7856], ["B", 0.9025, 0.4156, 0.2015], ["O", 0.1481, 0.4866, 0.8757], ["O", 0.9062, 0.3845, 0.7013], ["O", 0.2442, 0.3234, 0.836], ["O", 0.7271, 0.5051, 0.5604], ["O", 0.2287, 0.841, 0.7811], ["O", 0.0234, 0.2134, 0.1445], ["B", 0.6701, 0.5299, 0.8382], ["B", 0.9681, 0.7727, 0.0046], ["Sr", 0.1317, 0.7424, 0.619], ["B", 0.9613, 0.139, 0.0795], ["O", 0.2779, 0.6047, 0.6692], ["B", 0.9824, 0.7971, 0.7912], ["O", 0.3582, 0.9232, 0.4042], ["O", 0.4155, 0.2233, 0.8066], ["Sr", 0.0832, 0.8989, 0.2286], ["O", 0.9445, 0.3386, 0.8879], ["O", 0.3996, 0.8705, 0.8918], ["Sr", 0.13, 0.6066, 0.3278], ["Sr", 0.082, 0.3608, 0.0378], ["B", 0.4183, 0.5583, 0.1567], ["O", 0.4476, 0.5433, 0.2641], ["O", 0.2678, 0.3579, 0.2275], ["B", 0.9399, 0.7343, 0.4246], ["O", 0.417, 0.8849, 0.1555], ["O", 0.7484, 0.5959, 0.7989]]}, "run_times": ["r²SCAN and HSE06 on the channel's crystal in our DFT code (8 atoms): 52 s on 16 vCPUs (AMD EPYC).", "melt, quench and vibrations of the glass with PET-MAD, 6 runs (117 atoms): 2,378 to 2,568 s each on 4 vCPUs (AMD EPYC).", "r²SCAN relaxation of the glass in our DFT code, 6 runs (117 atoms): 240 to 799 s each on 16 vCPUs (AMD EPYC, Intel Xeon).", "levels of the glass in our DFT code, once with HSE06 and twice with dielectric-dependent PBE0, 6 runs (117 atoms): 255 to 711 s each on 16 vCPUs (AMD EPYC, Intel Xeon).", "melt and quench of the insulator on the channel with PET-MAD, 10 runs (271 atoms): 729 to 1,954 s each on 16 vCPUs (AMD EPYC, Intel Xeon).", "r²SCAN relaxation of the stack in our DFT code, 10 runs (271 atoms): 313 to 844 s each on 16 vCPUs (AMD EPYC, Intel Xeon)."]}